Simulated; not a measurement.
{"molecule": "WF4(OH)", "what": "How tetrafluoro(hydroxo)tungsten ionises, takes up an electron and breaks into ions, in the gas", "formula": "HF4OW", "ligands": {"OH": "hydroxo"}, "about": "Each species is calculated as one molecule in vacuum, in its lowest form found. Molecules are chosen to fill series, and some have never been made.", "series": ["The ions of MF4(OH), in the gas", "The ions of WF4X, in the gas", "The ions of WFₙ(OH), in the gas", "Ions by the loss of F from MF4(OH), in the gas", "Ions by the loss of F from WF4X, in the gas", "Ions by the loss of F from WFₙ(OH), in the gas", "Ions by the loss of OH from MF4(OH), in the gas", "Ions by the loss of X from WF4X, in the gas", "Ions by the loss of OH from WFₙ(OH), in the gas"], "method": {"program": "PySCF 2.15.1, with density fitting. Our own code converges most of its orbitals, by direct minimisation, moves the atoms, and does some of its sums in a faster order.", "structures": "Relaxed in ωB97X-D3(BJ) and def2-TZVP (def2-SVP on C and H past 12 atoms), with core potentials beyond Kr, and with diffuse s and p functions for an anion. Differences of its forces gave the harmonic vibrations. Hirshfeld's charges and spins rest on spherical, spin-restricted Hartree–Fock atoms in their ground configurations, with fractional fillings.", "search": "A neutral's shapes, conformers and spins were searched with the learned potential OrbMol-v2, and then with DFT. Each ion was relaxed in its likely spins, first in def2-SVP, from the neutral's structure, from forms that the potential proposed and, with up to 8 atoms, from stretched and bent ones. It's the lowest form that any start reached, even if its bonds changed. Other isomers weren't searched for, and may lie lower.", "energies": "Differences of single points on those structures, with all electrons and scalar relativity (X2C), in x2c-TZVPPall with diffuse s, p and d functions (on H, x2c-TZVPall with a diffuse s). Each electronic state is the lowest found in ωB97X-D3(BJ), and the other methods start from it. Open shells are unrestricted, and so is a singlet where that was found to lower it. The main method is ωB97M-V, whose VV10 term is added after convergence, and B2GP-PLYP is a double hybrid. Each species has the spin that is lowest in ωB97M-V, unless all three other functionals put another lower. PBE0, and r²SCAN more so, tend to spread a hole or an extra electron too widely, which makes such ions too stable. An anion counts only if it holds its electron, in ωB97M-V and at its own structure, since the energy of one that doesn't depends on the basis.", "CCSD(T)": "On BHandHLYP's determinant of the same state, in x2c-QZVPPall with diffuse s to f functions (on H, x2c-TZVPPall with diffuse s and p). The empty orbitals are cut to the natural ones with fillings over about 10⁻⁴, and MP2 adds the rest. The valence is correlated, with the outer core of groups 1 to 12 and the filled d shell of groups 13 and 14. It isn't extrapolated to a complete basis.", "shared_terms": "Every method's value includes the same spin–orbit shift, from two-component X2C with Boettger's screening, in a split-valence basis, with 30% exact and 70% non-collinear Slater exchange, whose spin part is scaled where a transition metal's spin would otherwise change. In tests that scaling itself lowered a state by up to 0.14 eV (2% of an ionisation energy), and which states had it isn't recorded. The shift can also miss much of a degenerate level's lowering, which matters most in small radicals of heavy metals. Adiabatic values and thresholds are for 0 K, with the same unscaled zero-point energies. Vertical ones have none. An affinity is positive where the anion lies below the neutral.", "neutrals_whose_search_was_refined_in_PBE0-D3(BJ)_in_dft": ["WF4(OH)", "WF4", "OH"]}, "checks_against_measurements": ["On 24 measured vertical ionisation energies of transition metals' compounds (d⁰ and d¹⁰ halides and oxides, metallocenes and two carbonyls), ωB97M-V is off by a mean of 0.22 eV (2.3%), which passes the limit of 5% that was set beforehand, as do its trends. It had no case like this one, so this counts as unchecked.", "On 23 measured adiabatic ionisation energies of transition metals' compounds (small oxides, carbonyls, Cp compounds and three monofluorides), ωB97M-V is off by a mean of 0.22 eV (2.9%), which passes the limit of 5% that was set beforehand, as do its trends. It had no case like this one, so this counts as unchecked.", "On 36 measured adiabatic electron affinities of transition metals' compounds (mostly oxides and carbonyls, with only two halides), ωB97M-V is off by a mean of 0.20 eV (9.8%), which passes the limit of 12% that was set beforehand, as do its trends. It had no case like this one, so this counts as unchecked.", "On 14 measured vertical detachment energies (two thirds of them of metal halides' closed-shell anions), ωB97M-V is off by a mean of 0.13 eV (2.7%), but that is too few to judge. It gave no value for 1 more. Its mean signed error is -2.0%, and its largest is 0.22 eV. Its differences between related molecules are 17% off, and 5 of the 5 that are clearly not zero have the right sign. The other methods' mean errors are PBE0-D3(BJ) 11.1% on 14, r²SCAN-D4 15.0% on 14, B2GP-PLYP-D3(BJ) 5.4% on 14, CCSD(T) 1.2% on 14.", "On 16 measured thresholds of dissociative ionisation (of halomethanes, three hydrides and three carbonyls), ωB97M-V is off by a mean of 0.25 eV (2.1%), which passes the limit of 3% that was set beforehand, as do its trends. It had no case like this one, so this counts as unchecked.", "Vertical affinities and the other thresholds have no check of their own."], "check_of_the_search": "120 of these molecules, of up to 25 atoms, were drawn at random and calculated again from other starts, with twice the search. Of 63 main-group ones, 59 kept their ionisation energies and adiabatic affinity within 0.05 eV (about 0.5% of an ionisation energy), and in 1 a value changed by over 0.2 eV or only one search found the ion. Of 57 with a transition metal, 54 kept their ionisation energies and adiabatic affinity within 0.05 eV (about 0.5% of an ionisation energy), and in none a value changed by over 0.2 eV or only one search found the ion.", "check_in_a_second_code": "Psi4 1.11 repeated ωB97M-V's single points for 56 small molecules drawn at random, from its own first guess and with no search for the electronic state. Of 99 adiabatic ionisation energies and affinities, 88 agree within 0.02 eV (about 0.2% of an ionisation energy, or 1% of an affinity), and 9 differ by over 0.1 eV. In 8 of those Psi4's total energies are the higher, as they would be if it stopped in a higher state. The median difference is 0.3 meV. ", "doubts": ["Some of these results are doubtful; see the notes after them."], "ionisation": {"vertical_ionisation_energy": {"eV": {"ωB97M-V": 9.39, "PBE0-D3(BJ)": 9.23, "r²SCAN-D4": 8.85, "B2GP-PLYP-D3(BJ)": 9.1, "CCSD(T)": 9.22}, "agreement": "They agree on its sign, and span 0.54 eV (6% of ωB97M-V's).", "of_which_eV": {"spin–orbit": 0.07}}, "adiabatic_ionisation_energy": {"eV": {"ωB97M-V": 8.6, "PBE0-D3(BJ)": 8.45, "r²SCAN-D4": 8.21, "B2GP-PLYP-D3(BJ)": 8.44, "CCSD(T)": 8.59}, "agreement": "They agree on its sign, and span 0.39 eV (5% of ωB97M-V's).", "of_which_eV": {"zero-point": -0.03, "spin–orbit": 0.02}}, "the_ion's_relaxation_from_the_neutral's_structure_in_ωB97M-V_eV": -0.71, "the_orbital_that_is_emptied_in_ωB97M-V": {"percent_on": {"W 5d": 67, "F 2p": 20, "beyond the free atoms' filled and partly filled shells": 6}, "rms_radius_Å": 1.4, "without_that_electron_it_is_a": "singlet"}}, "attachment": {"vertical_electron_affinity": {"eV": {"ωB97M-V": 1.36, "PBE0-D3(BJ)": 1.27, "r²SCAN-D4": 1.02, "B2GP-PLYP-D3(BJ)": 1.25, "CCSD(T)": 1.34}, "agreement": "They agree on its sign, and span 0.34 eV (25% of ωB97M-V's).", "of_which_eV": {"spin–orbit": 0.02}}, "adiabatic_electron_affinity": {"eV": {"ωB97M-V": 1.94, "PBE0-D3(BJ)": 1.77, "r²SCAN-D4": 1.55, "B2GP-PLYP-D3(BJ)": 1.83, "CCSD(T)": 1.95}, "agreement": "They agree on its sign, and span 0.40 eV (21% of ωB97M-V's).", "of_which_eV": {"zero-point": 0.05, "spin–orbit": -0.03}}, "anion's_vertical_detachment_energy": {"eV": {"ωB97M-V": 2.68, "PBE0-D3(BJ)": 2.54, "r²SCAN-D4": 2.23, "B2GP-PLYP-D3(BJ)": 2.52, "CCSD(T)": 2.62}, "agreement": "They agree on its sign, and span 0.45 eV (17% of ωB97M-V's).", "of_which_eV": {"spin–orbit": -0.02}}, "the_ion's_relaxation_from_the_neutral's_structure_in_ωB97M-V_eV": -0.58, "the_extra_electron's_orbital_in_the_relaxed_anion_in_ωB97M-V": {"percent_on": {"W 5d": 72, "F 2p": 22, "beyond the free atoms' filled and partly filled shells": 6}, "rms_radius_Å": 1.3, "without_that_electron_it_is_a": "doublet"}}, "breaking": {"a_threshold_is": "The least energy that an electron has to bring, for two parts at rest in their lowest forms. An ion can appear later than that, since no barrier or rate of breaking is calculated, and attachment happens only at the molecule's resonances, which aren't calculated either. A negative threshold means that the step gives out energy. To break a bond into neutrals or an ion pair, an electron usually has to excite the molecule first, which can take several eV more than the energy given. Only the breaks that are listed were calculated, and another, such as one within a ligand or the loss of H2 or HX, may need less.", "breaks": [{"parts": [{"species": "WF3(OH)", "name": "trifluoro(hydroxo)tungsten", "spins": {"WF3(OH)": "singlet", "WF3(OH)⁺": "doublet", "WF3(OH)⁻": "doublet"}, "in_ωB97M-V_eV": {"adiabatic ionisation energy": 8.36, "adiabatic electron affinity": 1.55}}, {"species": "F", "name": "fluorine atom", "spins": {"F": "doublet", "F⁺": "triplet", "F⁻": "singlet"}, "in_ωB97M-V_eV": {"adiabatic ionisation energy": 17.43, "adiabatic electron affinity": 3.34}}], "thresholds": [{"bond dissociation energy at 0 K": "WF4(OH) → WF3(OH) + F", "eV": {"ωB97M-V": 4.78, "PBE0-D3(BJ)": 4.87, "r²SCAN-D4": 5.08, "B2GP-PLYP-D3(BJ)": 4.83, "CCSD(T)": 4.75}, "agreement": "They agree on its sign, and span 0.33 eV (7% of ωB97M-V's).", "of_which_eV": {"zero-point": -0.09, "spin–orbit": -0.04}}, {"dissociative ionisation": "e⁻ + WF4(OH) → WF3(OH)⁺ + F + 2 e⁻", "eV": {"ωB97M-V": 13.14, "PBE0-D3(BJ)": 12.99, "r²SCAN-D4": 13.09, "B2GP-PLYP-D3(BJ)": 13.08, "CCSD(T)": 13.16}, "agreement": "They agree on its sign, and span 0.17 eV (1% of ωB97M-V's).", "of_which_eV": {"zero-point": -0.07, "spin–orbit": 0.0}, "dissociation_energy_of_WF4(OH)⁺_into_these_in_ωB97M-V_eV": 4.53}, {"dissociative ionisation": "e⁻ + WF4(OH) → WF3(OH) + F⁺ + 2 e⁻", "eV": {"ωB97M-V": 22.21, "PBE0-D3(BJ)": 22.31, "r²SCAN-D4": 22.6, "B2GP-PLYP-D3(BJ)": 22.2, "CCSD(T)": 22.08}, "agreement": "They agree on its sign, and span 0.52 eV (2% of ωB97M-V's).", "of_which_eV": {"zero-point": -0.09, "spin–orbit": -0.04}, "dissociation_energy_of_WF4(OH)⁺_into_these_in_ωB97M-V_eV": 13.6}, {"dissociative attachment": "e⁻ + WF4(OH) → WF3(OH)⁻ + F", "eV": {"ωB97M-V": 3.23, "PBE0-D3(BJ)": 3.4, "r²SCAN-D4": 3.7, "B2GP-PLYP-D3(BJ)": 3.32, "CCSD(T)": 3.16}, "agreement": "They agree on its sign, and span 0.54 eV (17% of ωB97M-V's).", "of_which_eV": {"zero-point": -0.13, "spin–orbit": -0.02}, "dissociation_energy_of_WF4(OH)⁻_into_these_in_ωB97M-V_eV": 5.17}, {"dissociative attachment": "e⁻ + WF4(OH) → WF3(OH) + F⁻", "eV": {"ωB97M-V": 1.44, "PBE0-D3(BJ)": 1.65, "r²SCAN-D4": 1.79, "B2GP-PLYP-D3(BJ)": 1.47, "CCSD(T)": 1.41}, "agreement": "They agree on its sign, and span 0.38 eV (26% of ωB97M-V's).", "of_which_eV": {"zero-point": -0.09, "spin–orbit": -0.04}, "dissociation_energy_of_WF4(OH)⁻_into_these_in_ωB97M-V_eV": 3.38}, {"ion pair": "e⁻ + WF4(OH) → WF3(OH)⁺ + F⁻ + e⁻", "eV": {"ωB97M-V": 9.8, "PBE0-D3(BJ)": 9.77, "r²SCAN-D4": 9.8, "B2GP-PLYP-D3(BJ)": 9.73, "CCSD(T)": 9.81}, "agreement": "They agree on its sign, and span 0.08 eV (1% of ωB97M-V's).", "of_which_eV": {"zero-point": -0.07, "spin–orbit": 0.01}}]}, {"parts": [{"species": "WF4", "name": "tungsten tetrafluoride", "spins": {"WF4": "singlet", "WF4⁺": "doublet", "WF4⁻": "doublet"}, "in_ωB97M-V_eV": {"adiabatic ionisation energy": 9.06, "adiabatic electron affinity": 2.03}}, {"species": "OH", "name": "hydroxyl radical", "spins": {"OH": "doublet", "OH⁺": "triplet", "OH⁻": "singlet"}, "in_ωB97M-V_eV": {"adiabatic ionisation energy": 12.98, "adiabatic electron affinity": 1.7}}], "thresholds": [{"bond dissociation energy at 0 K": "WF4(OH) → WF4 + OH", "eV": {"ωB97M-V": 3.9, "PBE0-D3(BJ)": 4.04, "r²SCAN-D4": 4.13, "B2GP-PLYP-D3(BJ)": 4.01, "CCSD(T)": 3.9}, "agreement": "They agree on its sign, and span 0.23 eV (6% of ωB97M-V's).", "of_which_eV": {"zero-point": -0.16, "spin–orbit": -0.06}}, {"dissociative ionisation": "e⁻ + WF4(OH) → WF4⁺ + OH + 2 e⁻", "eV": {"ωB97M-V": 12.96, "PBE0-D3(BJ)": 12.84, "r²SCAN-D4": 12.82, "B2GP-PLYP-D3(BJ)": 12.97, "CCSD(T)": 13.0}, "agreement": "They agree on its sign, and span 0.18 eV (1% of ωB97M-V's).", "of_which_eV": {"zero-point": -0.14, "spin–orbit": 0.01}, "dissociation_energy_of_WF4(OH)⁺_into_these_in_ωB97M-V_eV": 4.36}, {"dissociative ionisation": "e⁻ + WF4(OH) → WF4 + OH⁺ + 2 e⁻", "eV": {"ωB97M-V": 16.87, "PBE0-D3(BJ)": 16.99, "r²SCAN-D4": 17.12, "B2GP-PLYP-D3(BJ)": 16.94, "CCSD(T)": 16.83}, "agreement": "They agree on its sign, and span 0.29 eV (2% of ωB97M-V's).", "of_which_eV": {"zero-point": -0.2, "spin–orbit": -0.06}, "dissociation_energy_of_WF4(OH)⁺_into_these_in_ωB97M-V_eV": 8.27}, {"dissociative attachment": "e⁻ + WF4(OH) → WF4⁻ + OH", "eV": {"ωB97M-V": 1.86, "PBE0-D3(BJ)": 2.05, "r²SCAN-D4": 2.21, "B2GP-PLYP-D3(BJ)": 2.01, "CCSD(T)": 1.85}, "agreement": "They agree on its sign, and span 0.36 eV (19% of ωB97M-V's).", "of_which_eV": {"zero-point": -0.21, "spin–orbit": -0.05}, "dissociation_energy_of_WF4(OH)⁻_into_these_in_ωB97M-V_eV": 3.8}, {"dissociative attachment": "e⁻ + WF4(OH) → WF4 + OH⁻", "eV": {"ωB97M-V": 2.19, "PBE0-D3(BJ)": 2.46, "r²SCAN-D4": 2.51, "B2GP-PLYP-D3(BJ)": 2.27, "CCSD(T)": 2.12}, "agreement": "They agree on its sign, and span 0.39 eV (18% of ωB97M-V's).", "of_which_eV": {"zero-point": -0.16, "spin–orbit": -0.06}, "dissociation_energy_of_WF4(OH)⁻_into_these_in_ωB97M-V_eV": 4.13}, {"ion pair": "e⁻ + WF4(OH) → WF4⁺ + OH⁻ + e⁻", "eV": {"ωB97M-V": 11.26, "PBE0-D3(BJ)": 11.27, "r²SCAN-D4": 11.21, "B2GP-PLYP-D3(BJ)": 11.23, "CCSD(T)": 11.22}, "agreement": "They agree on its sign, and span 0.06 eV (1% of ωB97M-V's).", "of_which_eV": {"zero-point": -0.14, "spin–orbit": 0.01}}]}], "notes": ["In ωB97M-V the lowest dissociative ionisation here is e⁻ + WF4(OH) → WF4⁺ + OH + 2 e⁻, at 12.96 eV. It's the lowest in the other methods too.", "In ωB97M-V the lowest dissociative attachment here is e⁻ + WF4(OH) → WF3(OH) + F⁻, at 1.44 eV. It's the lowest in the other methods too."]}, "structures": [{"species": "WF4(OH)", "spin": "doublet", "⟨S²⟩_in_ωB97M-V": 0.75, "in_ωB97X-D3(BJ)": {"parts": [{"part": "W", "count": 1, "Hirshfeld_charge_e": 0.9, "Hirshfeld_spin": 0.78}, {"part": "F", "count": 1, "distances_Å": {"W–F": 1.886}, "Hirshfeld_charge_e": -0.23, "Hirshfeld_spin": 0.07}, {"part": "F", "count": 2, "distances_Å": {"W–F": 1.832}, "Hirshfeld_charge_e": -0.17, "Hirshfeld_spin": 0.01}, {"part": "F", "count": 1, "distances_Å": {"W–F": 1.906}, "Hirshfeld_charge_e": -0.26, "Hirshfeld_spin": 0.07}, {"part": "OH", "count": 1, "distances_Å": {"W–O": 1.857}, "Hirshfeld_charge_e": -0.07, "Hirshfeld_spin": 0.06}], "angles_degrees": {"F–W–F": [90, 135, 180], "F–W–O": [86, 94, 112, 113]}, "zero_point_energy_eV": 0.633, "harmonic_wavenumbers_cm⁻¹": "135 136 188 191 242 250 266 628 631 657 701 730 778 919 3759", "atoms_Å": "W 0.000 0.000 0.000; F -1.371 1.022 -0.795; F -1.260 -0.986 0.892; F 0.928 1.538 0.362; F 1.385 -1.029 0.810; O 0.524 -0.796 -1.594; H 1.255 -1.426 -1.503"}}, {"species": "WF4(OH)⁺", "spin": "singlet", "starts_relaxed": {"by the learned potential": 27, "by DFT": 9}, "in_ωB97X-D3(BJ)": {"parts": [{"part": "W", "count": 1, "Hirshfeld_charge_e": 1.23}, {"part": "F", "count": 4, "distances_Å": {"W–F": 1.805}, "Hirshfeld_charge_e": -0.09}, {"part": "OH", "count": 1, "distances_Å": {"W–O": 1.752}, "Hirshfeld_charge_e": 0.15}], "angles_degrees": {"F–W–F": [86, 146, 150], "F–W–O": [105, 107]}, "zero_point_energy_eV": 0.606, "harmonic_wavenumbers_cm⁻¹": "22 143 153 241 247 250 266 275 378 719 777 780 813 964 3750", "atoms_Å": "W 0.000 0.000 0.000; F 1.035 0.474 -1.401; F 0.823 -1.606 -0.113; F -0.050 -0.308 1.778; F 0.045 1.751 0.445; O -1.616 -0.270 -0.619; H -2.513 -0.415 -0.965"}}, {"species": "WF4(OH)⁻", "spin": "triplet", "⟨S²⟩_in_ωB97M-V": 2.01, "spins_relaxed": ["singlet", "triplet"], "electronic_energies_of_other_low_spins_over_this_one_eV": {"singlet": {"ωB97M-V": 0.17, "PBE0-D3(BJ)": 0.15, "r²SCAN-D4": -0.03, "B2GP-PLYP-D3(BJ)": 0.19, "note": "This is a mixture of spins (⟨S²⟩ is 0.66 in ωB97M-V), so the pure singlet's gap may differ much."}}, "starts_relaxed": {"by the learned potential": 46, "by DFT": 17}, "in_ωB97X-D3(BJ)": {"parts": [{"part": "W", "count": 1, "Hirshfeld_charge_e": 0.55, "Hirshfeld_spin": 1.64}, {"part": "F", "count": 2, "distances_Å": {"W–F": 1.91}, "Hirshfeld_charge_e": -0.29, "Hirshfeld_spin": 0.06}, {"part": "F", "count": 1, "distances_Å": {"W–F": 2.025}, "Hirshfeld_charge_e": -0.39, "Hirshfeld_spin": 0.09}, {"part": "F", "count": 1, "distances_Å": {"W–F": 1.992}, "Hirshfeld_charge_e": -0.37, "Hirshfeld_spin": 0.11}, {"part": "OH", "count": 1, "distances_Å": {"W–O": 1.909}, "Hirshfeld_charge_e": -0.22, "Hirshfeld_spin": 0.05}], "angles_degrees": {"F–W–F": [88, 91, 124, 179], "F–W–O": [82, 99, 118]}, "zero_point_energy_eV": 0.586, "harmonic_wavenumbers_cm⁻¹": "98 129 167 172 187 198 237 493 529 613 623 645 685 914 3758", "atoms_Å": "W 0.000 0.000 0.000; F -1.514 1.157 -0.141; F -1.193 -1.592 0.377; F 1.161 1.583 -0.336; F 0.981 -0.297 1.613; O 0.464 -1.042 -1.530; H -0.048 -1.863 -1.486"}}], "notes_on_the_results": {"doubts": ["The methods disagree on the spin of WF4(OH)⁻: the singlet is lower in r²SCAN-D4, by up to 0.03 eV. The relaxed WF4(OH)⁻ is taken as the triplet in every method."]}, "run_times": ["ωB97X-D3(BJ) relaxations of a neutral species, with its vibrations, and its single points in four functionals and with spin–orbit coupling, and its ions at that structure, its Hartree–Fock orbitals and its dipole in small fields, in PySCF (7 atoms): 922 s on 8 vCPUs (AMD EPYC).", "CCSD(T) in a quadruple-zeta basis, in PySCF, 6 runs (7 atoms): 317 to 2,704 s each on 32 vCPUs (AMD EPYC, Intel Xeon).", "search over the ions' shapes, conformers and spins, with the learned potential OrbMol-v2, 3 runs (5 to 7 atoms): 27 to 48 s each on 4 vCPUs (AMD EPYC).", "ωB97X-D3(BJ) relaxations of a cation, with its vibrations, and its single points in four functionals and with spin–orbit coupling, in PySCF (7 atoms): 705 s on 8 vCPUs (AMD EPYC).", "ωB97X-D3(BJ) relaxations of an anion, with its vibrations, and its single points in four functionals and with spin–orbit coupling, in PySCF (7 atoms): 1,908 s on 8 vCPUs (AMD EPYC).", "search over shapes, conformers and spins, with the learned potential OrbMol-v2 (6 atoms): 43 s on 4 vCPUs (AMD EPYC).", "ωB97X-D3(BJ) relaxations of a neutral species, with its vibrations, and its single points in four functionals and with spin–orbit coupling, and its ions at that structure, its Hartree–Fock orbitals and its dipole in small fields, in PySCF, 4 runs (1 to 6 atoms): 14 to 1,195 s each on 4 vCPUs (AMD EPYC).", "CCSD(T) in a quadruple-zeta basis, in PySCF, 12 runs (5 to 6 atoms): 199 to 2,707 s each on 16 vCPUs (AMD EPYC, Intel Xeon).", "ωB97X-D3(BJ) relaxations of a cation, with its vibrations, and its single points in four functionals and with spin–orbit coupling, in PySCF, 4 runs (1 to 6 atoms): 10 to 891 s each on 4 vCPUs (AMD EPYC).", "ωB97X-D3(BJ) relaxations of an anion, with its vibrations, and its single points in four functionals and with spin–orbit coupling, in PySCF, 4 runs (1 to 6 atoms): 13 to 2,097 s each on 4 vCPUs (AMD EPYC).", "CCSD(T) in a quadruple-zeta basis, in PySCF, 6 runs (1 to 2 atoms): 7 to 8 s each on 4 vCPUs (AMD EPYC)."]}